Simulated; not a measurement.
{"formula": "K2MgMnF6", "space_group": "Fm-3m", "property": "band gap", "method": {"name": "HSE06, without phonons or spin–orbit coupling", "program": "dft"}, "notes": ["Whether the gap is direct is judged in the zone of the magnetic cell, which is twice as large as the crystal's primitive cell and folds its bands.", "Excitations within a partly filled d shell can absorb light far below this gap.", "The remaining notes are on the crystal's structure and ground state.", "r²SCAN+U can choose the wrong magnetic order, or give one to a crystal that really has none."], "values": {"band_gap_eV": 5.72, "gap_type": "direct", "least_direct_gap_eV": 5.72, "sizes_of_the_largest_moments_within_atomic_spheres_μB": {"Mn": 4.26}}, "structure": {"cell": {"a": 8.168}, "sites": [["K", "8c", 0.25, 0.25, 0.25], ["Mg", "4a", 0, 0, 0], ["Mn", "4b", 0.5, 0.5, 0.5], ["F", "24e", 0.2424, 0, 0]], "relaxed_in": "r²SCAN+U (U = 1.7 eV on Mn)", "starting_structure": "a calculated one from the Alexandria database"}, "ground_state": {"method": "r²SCAN+U", "program": "dft", "energy_above_hull_meV_per_atom": 1, "band_gap_eV": 4.67, "magnetic_order": "antiferromagnetic"}, "notes_on_the_results": {"on_the_method": {"known_error": "We have no test on such salts of divalent manganese, and in our tests on ten ionic halides without moments, to which it gave 4 to 6 eV, HSE06 was 1.1 to 2.6 eV narrower than the measured band gap."}}, "run_times": {"this_property": ["HSE06 single point (20 atoms, 32 k-points, spin-polarised): 35 s on 16 vCPUs (Intel Xeon)."]}}